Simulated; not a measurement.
{"material": "amorphous Sn₆₆Ga₃₄ oxide", "nominal_atomic_percent": {"Ga": 12.01, "O": 64.66, "Sn": 23.32}, "how_its_cells_were_made": "The learned potential PET-MAD-S 1.6 cooled 6 melts of about 100 atoms (starting temperature 3300 to 3900 K) at 73 to 86 K/ps, with its pressure corrected to DFT's, to 45% of their starting temperature, and then to 300 K in a few ps. VASP, in r²SCAN+rVV10 without spin, then relaxed each glass's atoms and volume at 0 K. Springs kept the hot anions from pairing. So fast a quench leaves more disorder than a real glass has, and the composition may really crystallise or unmix.", "cell": "Number 6 of 6. One cell's values scatter about the glass's.", "atoms_in_the_cell": {"Ga": 12, "O": 64, "Sn": 23}, "structure": {"method": "A learned potential's quench, last relaxed in r²SCAN+rVV10 by our DFT code.", "cubic_cell_side_angstrom": 10.757, "positions_angstrom": {"Ga": [[0.7, 7.27, 6.47], [6.84, 6.63, 0.04], [5.51, 8.23, 4.65], [4.44, 0.57, 1.72], [7.89, 0.54, 8.45], [8.0, 5.08, 2.68], [5.5, 0.27, 6.27], [7.05, 2.67, 0.82], [0.48, 10.72, 7.98], [2.85, 9.12, 6.11], [10.53, 5.67, 8.79], [2.38, 2.88, 2.69]], "O": [[2.21, 7.95, 7.49], [8.11, 4.01, 10.62], [6.34, 1.34, 2.03], [3.42, 8.7, 10.47], [5.05, 0.2, 10.73], [4.32, 5.15, 7.72], [1.06, 0.04, 9.77], [9.19, 4.78, 7.92], [3.3, 4.72, 2.67], [6.64, 3.91, 2.43], [2.42, 8.32, 2.1], [0.01, 0.88, 6.38], [4.66, 9.37, 5.79], [7.38, 0.25, 6.62], [7.1, 1.72, 9.75], [7.8, 7.49, 6.81], [0.24, 8.22, 0.1], [1.3, 5.44, 7.72], [2.84, 5.81, 10.29], [2.76, 5.11, 5.58], [10.41, 8.66, 5.46], [5.11, 9.71, 2.48], [8.5, 10.08, 1.65], [5.29, 6.65, 5.6], [8.58, 2.2, 7.72], [5.18, 6.11, 1.0], [2.44, 3.34, 0.87], [10.48, 5.87, 5.57], [6.02, 8.32, 0.26], [10.59, 5.47, 10.6], [5.66, 2.82, 7.9], [7.24, 8.69, 4.15], [10.39, 7.41, 8.05], [4.03, 1.99, 2.89], [3.17, 2.29, 9.16], [8.78, 2.22, 1.47], [2.17, 10.25, 4.58], [9.52, 10.2, 8.37], [2.05, 7.67, 5.02], [7.84, 6.61, 1.65], [10.14, 7.65, 3.02], [4.97, 0.07, 8.12], [7.67, 2.93, 4.89], [4.65, 7.27, 3.33], [4.82, 7.66, 8.35], [7.16, 9.57, 8.93], [10.06, 3.28, 5.53], [6.58, 5.61, 9.24], [9.77, 4.9, 2.2], [2.66, 0.48, 1.03], [1.63, 2.73, 4.35], [4.07, 1.52, 5.94], [5.29, 3.19, 0.13], [6.94, 4.65, 6.83], [6.09, 0.63, 4.45], [0.54, 2.13, 1.77], [4.98, 3.89, 4.95], [0.53, 10.11, 2.24], [8.53, 7.28, 10.11], [8.02, 5.86, 4.4], [0.12, 2.77, 9.84], [2.15, 10.52, 7.19], [8.95, 0.49, 4.01], [2.06, 2.87, 6.92]], "Sn": [[3.03, 6.45, 8.49], [9.79, 6.97, 1.03], [8.66, 4.62, 5.89], [3.95, 4.61, 0.65], [1.02, 4.23, 5.86], [4.38, 7.99, 1.46], [8.89, 7.65, 4.7], [8.86, 1.49, 5.78], [4.1, 5.58, 4.26], [5.01, 1.7, 9.43], [9.86, 0.73, 2.23], [10.04, 3.62, 0.66], [1.75, 1.84, 10.47], [1.99, 1.19, 5.68], [6.08, 6.36, 7.42], [8.71, 8.37, 8.46], [5.91, 2.53, 3.78], [1.67, 9.48, 0.53], [7.53, 3.72, 8.67], [1.07, 8.78, 3.64], [5.2, 9.33, 9.47], [4.06, 3.4, 6.77], [7.08, 10.39, 2.96]]}}, "density": {"method": "The volume that VASP's r²SCAN+rVV10 gave after the learned potential's quench.", "known_error": "It was 4% from the measured density (root mean square) in 45 oxide glasses and dense films.", "g_per_cm3": 6.12}, "thermal_conductivity": {"method": "Calculated by the harmonic theory of Allen and Feldman, in r²SCAN+rVV10 without spin, by our plane-wave PAW DFT code. That relaxed the cell's atoms again at its volume, to 0.003 eV/Å, and found its force constants by perturbation theory, at 500 eV and Γ. They were interpolated to 4×4×4 wavevectors, with the long-ranged forces of the Born charges. A mode's diffusivity sums its couplings to the others by the heat flux, and we gave that sum's delta function a Gaussian's standard deviation of 1.1 meV, which is four spacings of the lower half of the modes. The modes have Bose–Einstein statistics, and the structure is frozen at every temperature. Anharmonicity, the long free paths of sound waves, any electrons' heat and a film's interfaces are left out.", "known_error": "It usually reads low, and it failed its check on films. For about 55 bulk oxide glasses at room temperature, it gave a median 0.8 of the measured value, and 0.65 to 1.1 for eight in ten. About a quarter of those were measured as diffusivities, which we multiplied by our own heat capacities. For 19 oxide and nitride films the median was 0.8 too, but that range was 0.5 to 1.6, and it predicted the changes between one laboratory's films no better than assuming none. In–Zn and In–Ga–Zn oxides read 0.45 to 0.75, and no oxide of Hf or Zr could be checked. Other temperatures are nearly unchecked, and the cold values can be much lower still, as Si₃N₄'s was at 100 K.", "cautions": ["Some of these results are doubtful; see the notes after them."], "at_300_k_w_per_m_k": 0.84, "along_x_y_and_z_at_300_k_w_per_m_k": [0.88, 0.841, 0.799], "by_temperature_w_per_m_k": {"100 K": 0.448, "150 K": 0.601, "200 K": 0.709, "250 K": 0.785, "300 K": 0.84, "400 K": 0.908, "500 K": 0.946, "600 K": 0.968}, "notes_on_the_results": {"cautions": ["In this cell, some interpolated modes away from Γ are imaginary, and are left out.", "In this cell, halving or doubling the Gaussian changes the value at 100 K by 12%."]}}, "dielectric_response": {"method": "Perturbation theory in r²SCAN+rVV10 by our DFT code, on a shifted 2×2×2 mesh, with the ions' part from the harmonic modes at Γ. One soft mode can dominate that part in a cell.", "known_error": "These weren't themselves checked against measurements. In 356 oxide cells both constants were a median 2% above those of a method in VASP, whose static constant erred by about 25% against measured oxides. That one was 1.6 to 1.8 times too high for five of nine films with much La or Zr, and only 0.4 to 0.6 of the four highest measured constants, those of Nb₂O₅, SrTa₂O₆, LaLuO₃ and a bismuth borate.", "electronic_dielectric_constant": 4.03, "static_dielectric_constant": 15.1, "mean_born_charges_e": {"Ga": 3.08, "O": -2.03, "Sn": 4.05}}, "run_times": ["r²SCAN+rVV10 relaxation, perturbation theory with a field and Allen–Feldman sums in our DFT code (99 atoms): 704 s on 16 vCPUs (AMD EPYC)."]}